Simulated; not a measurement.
{"formula": "MgCdO2", "space_group": "R-3m", "property": "lattice thermal conductivity", "of": {"temperature_K": 600}, "method": {"name": "the phonons' Boltzmann equation with three-phonon, four-phonon and isotope scattering, and wave-like tunnelling between branches, on forces from r²SCAN", "program": "The DFT code, phono3py 4.13 and FourPhonon 1.3, with our own scripts for the force constants", "known_error": "In our test of r²SCAN near 300 K on 7 crystals with such strongly damped phonons, it was typically a factor of 1.4 from the measured value, and mostly too low."}, "notes": ["Mg and Cd are ordered here on sites with like surroundings, over which a real sample may mix them at random. The conductivity is the ordered model's. Scattering by disorder is left out, so the disordered alloy's may be several times lower, above all where it mixes unlike masses.", "The conductivity is a mean over directions, for the perfect lattice as it is at 0 K, whether or not that survives to this temperature.", "The force constants were fitted to the forces in 108 randomly displaced supercells, with Born charges found by perturbation theory with r²SCAN.", "The strongest bonds set the cubic forces' share, which says little of a loosely held atom.", "The carriers' medians are weighted by the heat that each mode carries, and that of the free path needn't be the product of the other two. These medians follow whichever modes still carry the heat, so more scattering can raise them.", "Branches are counted from the lowest at each wavevector.", "The phonons' mesh has 3,249 wavevectors, and a listed mode's share of the heat is that of all its equivalent wavevectors together. The modes nearest Γ also stand for the longer waves that the mesh misses, so their shares, and those of the lowest frequencies, depend on the mesh.", "Tunnelling between branches is in the conductivity, and is left out of the shares of the heat and of the medians.", "The grains' walls are taken to scatter every phonon. The values by axis within one grain have the bulk crystal's tunnelling.", "Wavevectors q are in the reciprocal axes of the conventional cell.", "The remaining notes are on the crystal's structure and ground state.", "The gap of an oxide of Zn, Cd, In or tetravalent Sn in r²SCAN is often half the real one."], "caution": "Some of these results are doubtful; see the notes after them.", "values": {"conductivity_W_per_m_K": 4.1, "conductivity_by_axis_W_per_m_K": {"a": 4.3, "b": 4.3, "c": 3.7}, "isotopically_pure_conductivity_W_per_m_K": 4.2, "conductivity_in_100_nm_grains_W_per_m_K": 3.5, "conductivity_by_axis_within_one_100_nm_grain_W_per_m_K": {"a": 3.8, "b": 3.8, "c": 2.8}, "frequency_below_which_heat_is_carried_in_100_nm_grains_cm-1": {"50%": 110, "90%": 331}, "percent_of_heat_by_the_lowest_three_branches_in_100_nm_grains": 68, "lattice_thermal_diffusivity_mm2_per_s": 1.2, "isochoric_heat_capacity_MJ_per_m3_K": 3.53, "heat_carriers": {"median_free_path_nm": 7.0, "median_speed_km_per_s": 3.1, "median_lifetime_ps": 2.4, "percent_of_heat_capacity_that_carries_half_the_heat": 1.9}, "frequency_below_which_heat_is_carried_cm-1": {"50%": 97, "90%": 320}, "percent_of_heat_by_frequency_cm-1": {"0 to 50": 22, "50 to 100": 31, "100 to 150": 17, "150 to 200": 6, "200 to 250": 5, "250 to 300": 6, "300 to 350": 7, "350 to 400": 3, "over 400": 3}, "percent_of_heat_by_branch": {"1": 15, "2": 30, "3": 28, "4": 7, "5": 7, "6": 2, "7 to 12": 11}, "modes_that_carry_the_most_heat": [{"branch": 3, "at": "q = (0, 0, 1/3)", "equivalent_wavevectors": 2, "frequency_cm-1": 48, "speed_km_per_s": 6.7, "lifetime_ps": 30, "percent_of_heat": 4.5}, {"branch": 3, "at": "q = (1/19, 0, 0)", "equivalent_wavevectors": 6, "frequency_cm-1": 40, "speed_km_per_s": 6.1, "lifetime_ps": 11, "percent_of_heat": 3.2}, {"branch": 1, "at": "q = (1/19, 0, 1/3)", "equivalent_wavevectors": 6, "frequency_cm-1": 34, "speed_km_per_s": 3.3, "lifetime_ps": 34, "percent_of_heat": 2.9}, {"branch": 2, "at": "q = (0, 1/19, 1/3)", "equivalent_wavevectors": 6, "frequency_cm-1": 35, "speed_km_per_s": 3.6, "lifetime_ps": 27, "percent_of_heat": 2.7}, {"branch": 3, "at": "q = (0, 1/19, 1/3)", "equivalent_wavevectors": 6, "frequency_cm-1": 61, "speed_km_per_s": 6.0, "lifetime_ps": 9.5, "percent_of_heat": 2.6}, {"branch": 2, "at": "q = (1/19, 0, 0)", "equivalent_wavevectors": 6, "frequency_cm-1": 23, "speed_km_per_s": 3.5, "lifetime_ps": 16, "percent_of_heat": 1.6}, {"branch": 2, "at": "q = (2/19, 0, 1/3)", "equivalent_wavevectors": 6, "frequency_cm-1": 51, "speed_km_per_s": 3.2, "lifetime_ps": 24, "percent_of_heat": 1.4}, {"branch": 2, "at": "q = (1/19, 1/19, 0)", "equivalent_wavevectors": 6, "frequency_cm-1": 40, "speed_km_per_s": 3.4, "lifetime_ps": 18, "percent_of_heat": 1.3}], "heat_capacity_weighted_anharmonic_linewidth_percent_of_frequency": 6.2, "cubic_forces_at_classical_thermal_displacements_percent_of_harmonic": 24, "four_phonon_percent_of_heat_carrying_phonons_scattering": 15, "tunnelling_percent_of_conductivity": 11}, "structure": {"cell": {"a": 3.139, "c": 15.717}, "sites": [["Mg", "3a", 0, 0, 0], ["Cd", "3b", 0, 0, 0.5], ["O", "6c", 0, 0, 0.2604]], "relaxed_in": "r²SCAN", "starting_structure": "a calculated one from the Open Quantum Materials Database"}, "ground_state": {"method": "r²SCAN", "program": "dft", "energy_above_hull_meV_per_atom": 59, "magnetic_order": "none"}, "notes_on_the_results": {"notes": ["The conductivity would be 18% higher without four-phonon scattering, and 1% lower in the relaxation-time approximation.", "Our own correction for the longest sound waves, which phono3py's mesh samples poorly, gives 8% of the conductivity.", "Tunnelling isn't calculated again for the mean values without four-phonon scattering, with one isotope of each element and in grains, but is held at 0.47 W/(m K).", "By the fitted force constants, the lowest optical mode at Γ is 161 cm⁻¹, moving the atoms mostly perpendicular to c, with 45% of its kinetic energy on Mg, 32% on Cd and 23% on O; and the lowest mode of the waves that double the cell, at q = (0, 0, 3/2), is 82 cm⁻¹, moving the atoms mostly perpendicular to c, with 97% of its kinetic energy on Cd.", "At 600 K its phonons are strongly damped. Heat then also shifts their frequencies, which is left out, and can change the value by a third or more.", "A separate calculation of its harmonic spectrum, by frozen waves, found no imaginary mode at its own wavevectors."]}, "run_times": {"this_property": ["Drawing of randomly displaced supercells: 2 s on 4 vCPUs (AMD EPYC).", "r²SCAN single point, 112 runs: from 5 s (16 atoms, 2×2×2 k-mesh) to 25 s (32 atoms, 24 k-points) on 4 vCPUs (AMD EPYC), summing to 20 min.", "r²SCAN DFPT permittivity and Born charges with their ground state (4 atoms, 432 k-points, further k-points of its own for the field's response): 19 s on 4 vCPUs (AMD EPYC).", "phono3py and FourPhonon, phonon Boltzmann transport with three-phonon scattering and randomly sampled four-phonon processes, after a fit of force constants to given forces (4 atoms, 3,249 three-phonon q-points): 2.0 min on 16 vCPUs (Intel Xeon).", "Together these used 1.9 vCPU-hours."]}}